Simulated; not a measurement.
{"formula": "Y2Al2Sn", "space_group": "Cmmm", "property": "Bader charges", "method": {"name": "r²SCAN, with Bader's analysis of the density", "program": "our DFT code", "known_error": "In our tests on over 100 crystals, our DFT code's and VASP's mean charges of an element differed by 0.01 e in the median, and by about 0.3 e at most, in perchlorates, where our DFT code's match a calculation with all the electrons."}, "notes": ["A Bader charge is not an oxidation state: in a salt it's usually smaller, and in an alloy it also counts how the atoms share the space.", "Our own script averages the atoms' charges, and gives any maximum of the density on a bond between two like atoms of a non-metal or metalloid to those atoms.", "Electrons between the atoms, as in an electride, count as an atom's unless the density has a maximum there.", "The values leave out spin–orbit coupling."], "structure": {"cell": {"a": 4.502, "b": 14.554, "c": 3.512}, "sites": [["Y", "4i", 0, 0.1213, 0], ["Al", "4j", 0, 0.2959, 0.5], ["Sn", "2c", 0.5, 0, 0.5]], "relaxed_in": "r²SCAN", "starting_structure": "a calculated one from the Alexandria database"}, "values": {"mean_charges_e": {"Y": 1.4, "Al": -0.73, "Sn": -1.33}, "mean_basin_volumes_Å3": {"Y": 17.5, "Al": 22.7, "Sn": 34.6}}, "ground_state": {"method": "r²SCAN", "program": "our DFT code", "energy_above_hull_meV_per_atom": 92, "magnetic_order": "none"}, "run_times": {"this_property": ["Our DFT code, r²SCAN single point with Bader charges (5 atoms, 768 k-points): 15 s on 4 vCPUs (Intel Xeon)."]}}